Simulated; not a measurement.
{"series": "The residual resistivity of HfN (rock salt) with Ta on sites of Hf", "what_changes": "their number", "about": "These values are gathered from the members' own records, and the series may have further members that aren't given here. A pair of members is compared in the methods that have both. The methods disagree on it if two put it in opposite orders, each by more than any stated margin, and it's otherwise too close to tell if one is within that margin. Signs are counted likewise. A percentage is null where the mean size is within the margin. Agreement between methods doesn't show that they're right.", "quantities": [{"quantity": "the residual resistivity, in µΩ·cm", "methods_and_checks": ["The Kubo–Greenwood formula on plane-wave DFT in VASP, with our own extrapolation from an added scattering rate η to none, in three random supercells of about 200 sites, with their atoms at rest after relaxations by a learned potential and then PBEsol. The cells' scatter leaves a value unsure by several per cent or more, in all the methods alike, so close members' order is unsure. We didn't calculate whether a crystal would hold so much disorder. We compared about 680 of our results with about 3 defects for each 100 sites, in PBEsol, with the dilute limit by another method and program, which they needn't match exactly. In hosts with ample carriers, about 530 defects with no spin gave a median of 0.99 times that limit, with four fifths between 0.78 and 1.22 times, and all between 0.3 and 2.5. Another 70 weak scatterers, whose limit is under 5 µΩ·cm, gave 0.8 to 2.3 times, and 34 that were run with spin 0.2 to 1.9. In semimetals and other hosts with few carriers, 46 gave 0.1 to 3.3 times. That leaves out the cases that we call unresolved and ten whose guests lay in another place, and no larger amount was compared. The functionals share these errors, so their spread is no bound on them. This method narrowly passed its lab check on crystals. r²SCAN (or PBEsol, for three with moments) was off by a factor of 1.32 on average, where our limit for passing is 1.35, against the measured residual resistivities of 21 crystals with 2 to 26% of vacancies or solutes. It gave 0.6 to 1.3 times the measured value, but 3.5 times for one nitride whose perfect crystal is unstable. It put in the right order all ten pairs that differ only in amount, and whose measured values differ by over 20%. None had interstitials or exchanged atoms, and none was of NiAl, TiN, Ru, Mo, Rh or Ir."], "members": [{"member": "2.9 for each 100 of all its sites, which is 6% of its Hf sites", "note": "In r²SCAN, PBEsol and LDA a higher range of η moves the value by over 20%.", "r²SCAN": 7.5, "PBEsol": 6.6, "LDA": 6.5}, {"member": "12.0 for each 100 of all its sites, which is 24% of its Hf sites", "r²SCAN": 24.9, "PBEsol": 21.0, "LDA": 20.6}], "agreement": {"margin": 2.0, "all methods": {"on_each_member's_sign": {"agree": 2, "disagree": 0}, "on_each_pair's_order": {"agree": 1, "disagree": 0}}, "PBEsol against r²SCAN": {"on_each_member's_sign": {"agree": 2, "disagree": 0}, "on_each_pair's_order": {"agree": 1, "disagree": 0}, "mean_difference": -2.4, "mean_absolute_difference_as_percent_of_the_mean_size": 14.8, "mean_absolute_difference_in_changes_between_members_as_percent_of_their_mean_size": 17.2}, "LDA against r²SCAN": {"on_each_member's_sign": {"agree": 2, "disagree": 0}, "on_each_pair's_order": {"agree": 1, "disagree": 0}, "mean_difference": -2.65, "mean_absolute_difference_as_percent_of_the_mean_size": 16.4, "mean_absolute_difference_in_changes_between_members_as_percent_of_their_mean_size": 19.0}}}]}